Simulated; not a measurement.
{"formula": "La2PdCu", "space_group": "P2_1/m", "property": "relaxed structure and formation energy", "method": {"name": "r²SCAN", "program": "dft", "known_error": "On alloys and other crystals with few anions or none in our tests, it missed measured formation enthalpies by 0.05 eV per atom and volumes by 1.5% on average. Its competing phases and elements may have used any of our builds. Put on one zero, their energies agreed within 0.13 meV per atom in nine of ten, but about one magnetic run in fifty ended in another state."}, "notes": ["A learned potential took the relaxation's first steps, and DFT finished it. No distortion of lower symmetry was looked for, except any that an order of spins or orbitals brings, so the crystal may be unstable against one.", "The hull is built from a list of measured and predicted phases of these elements, in the same method. Most of those were relaxed by a learned potential and then loosely by DFT, which in a few left the potential's cell as it was.", "In our tests the cohesive energies of 22 transition metals missed by 0.4 eV per atom on average, and a compound carries its elements' errors in proportion.", "The states at the Fermi level are averaged over about 0.1 eV.", "A label such as La1 counts that element's sites, in the structure's order.", "The formation energy is relative to double hcp La, fcc Pd (ferromagnetic in r²SCAN, unlike the real metal; the moments lower that metal by about 10 meV per Pd atom) and fcc Cu."], "structure": {"cell": {"a": 5.886, "b": 4.629, "c": 7.934, "beta": 109.44}, "sites": [["La", "2e", 0.2296, 0.25, 0.4325], ["La", "2e", 0.2298, 0.25, 0.934], ["Pd", "2e", 0.6534, 0.25, 0.7871], ["Cu", "2e", 0.6483, 0.25, 0.287]], "relaxed_in": "r²SCAN", "before_relaxation": {"source": "a calculated one from the Alexandria database", "space_group": "P2_1/m", "cell": {"a": 5.869, "b": 4.685, "c": 7.923, "beta": 109.38}, "sites": [["La", "2e", 0.2258, 0.25, 0.4321], ["La", "2e", 0.2267, 0.25, 0.9334], ["Pd", "2e", 0.6539, 0.25, 0.7876], ["Cu", "2e", 0.6485, 0.25, 0.2873]]}}, "values": {"formation_energy_eV_per_atom": -0.489, "energy_above_hull_meV_per_atom": 14, "cohesive_energy_eV_per_atom": 4.45, "band_gap_eV": 0.0, "states_at_fermi_level_per_eV_per_atom": 0.94, "unenhanced_sommerfeld_coefficient_mJ_per_K2_per_mol_of_atoms": 2.21, "density_g_per_cm3": 7.29, "volume_Å3_per_atom": 25.48, "magnetic_order": "none", "dimensions_of_bonding": 3, "is_polar": false, "nearest_neighbours_Å": {"Pd–Cu": 2.86, "La–Cu": 3.05}, "neighbours": {"La1": "4 Cu (1 at 3.05, 2 at 3.12 and 1 at 3.23 Å), 3 Pd (1 at 3.08 and 2 at 3.11 Å) and 8 La at 3.79 to 3.99 Å", "La2": "3 Cu (1 at 3.05 and 2 at 3.13 Å), 4 Pd (1 at 3.08, 2 at 3.12 and 1 at 3.20 Å) and 8 La at 3.79 to 3.99 Å", "Pd": "2 Cu at 2.86 Å and 7 La at 3.08 to 3.20 Å", "Cu": "2 Pd at 2.86 Å and 7 La at 3.05 to 3.23 Å"}, "lowest_mixture_of_other_formulas": [{"formula": "LaCu2", "space_group": "P6/mmm", "share_of_atoms": 0.375, "formation_energy_eV_per_atom": -0.195, "structure_is_from": "the Materials Project"}, {"formula": "LaPd", "space_group": "Cmcm", "share_of_atoms": 0.312, "formation_energy_eV_per_atom": -0.844, "structure_is_from": "the Materials Project"}, {"formula": "La7Pd3", "space_group": "P6_3mc", "share_of_atoms": 0.312, "formation_energy_eV_per_atom": -0.534, "structure_is_from": "the Materials Project"}], "energy_above_that_mixture_meV_per_atom": 14}, "notes_on_the_results": {"notes": ["Another structure of this formula, one from OQMD in space group Amm2, lies 2 meV per atom above the crystal, which counts as a tie, and has nearly the same volume.", "No lower state came from starting with parallel or opposed spins."]}, "run_times": {"relaxation_and_ground_state": ["The learned potential PET-MAD, first guess at the structure, which DFT may not use (8 atoms): 9 s on 4 vCPUs (AMD EPYC).", "r²SCAN single point, 14 runs (8 atoms): from 11 s (160 k-points, light settings) to 74 s (160 k-points, spin-polarised, light settings) on 4 vCPUs (AMD EPYC), summing to 8.6 min.", "r²SCAN single point, 3 runs: from 15 s (8 atoms, 486 k-points) to 39 s (16 atoms, 100 k-points, spin-polarised, light settings) on 16 vCPUs (AMD EPYC), summing to 81 s.", "r²SCAN relaxation (8 atoms, 210 k-points, 6 steps): 19 s on 16 vCPUs (AMD EPYC).", "r²SCAN single point with band energies (8 atoms, 240 k-points, bands at 311 k-points): 14 s on 16 vCPUs (AMD EPYC).", "Together these used 66 vCPU-minutes."]}}